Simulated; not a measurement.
{"formula": "Ca3Ga2Si", "space_group": "Pnma", "property": "electric field gradients and quadrupole couplings", "method": {"name": "r²SCAN", "program": "dft", "known_error": "In our tests on 74 crystals, 83 quadrupole couplings of various elements lay typically 10% from the measured ones, and within 25% four times in five, though small ones can be far off."}, "notes": ["The gradients are for atoms at rest. Vzz is the tensor's principal value of largest size. A coupling is the size of eQVzz/h, for the isotope's tabulated quadrupole moment Q (Stone, IAEA, INDC(NDS)-0833, 2021). A site's number counts its element's sites in the structure's order."], "caution": "Some of these results are doubtful; see the notes after them.", "values": {"sites": {"Ca1": {"Vzz_1e21_V_per_m2": 0.62, "asymmetry": 0.92, "isotope": "43Ca", "quadrupole_coupling_size_MHz": 0.616, "highest_NQR_line_MHz": 0.12}, "Ca2": {"Vzz_1e21_V_per_m2": -2.05, "asymmetry": 0.16, "isotope": "43Ca", "quadrupole_coupling_size_MHz": 2.02, "highest_NQR_line_MHz": 0.432}, "Ca3": {"Vzz_1e21_V_per_m2": 2.17, "asymmetry": 0.14, "isotope": "43Ca", "quadrupole_coupling_size_MHz": 2.14, "highest_NQR_line_MHz": 0.457}, "Ga1": {"Vzz_1e21_V_per_m2": 4.1, "asymmetry": 0.93, "Vzz_axis": "along b", "isotope": "69Ga", "quadrupole_coupling_size_MHz": 16.9, "highest_NQR_line_MHz": 9.6}, "Ga2": {"Vzz_1e21_V_per_m2": -2.68, "asymmetry": 0.86, "Vzz_axis": "at 55° to its shortest bond (to Si)", "isotope": "69Ga", "quadrupole_coupling_size_MHz": 11.1, "highest_NQR_line_MHz": 6.19}, "Si": {"Vzz_1e21_V_per_m2": 1.43, "asymmetry": 0.23}}}, "structure": {"cell": {"a": 12.159, "b": 4.068, "c": 12.542}, "sites": [["Ca", "4c", 0.063, 0.25, 0.121], ["Ca", "4c", 0.2047, 0.25, 0.7934], ["Ca", "4c", 0.3839, 0.25, 0.0526], ["Ga", "4c", 0.3029, 0.25, 0.4871], ["Ga", "4c", 0.4716, 0.25, 0.8113], ["Si", "4c", 0.1306, 0.25, 0.3674]], "relaxed_in": "r²SCAN", "starting_structure": "a calculated one from the Alexandria database"}, "ground_state": {"method": "r²SCAN", "program": "dft", "energy_above_hull_meV_per_atom": 82, "magnetic_order": "none"}, "notes_on_the_results": {"notes": ["By Löwdin's projections, Ga1's p orbital along the axis of Vzz holds 0.82 electrons, and the two across it 0.92 each on average; Ga2's p orbital along the axis of Vzz holds 0.94 electrons, and the two across it 0.84 each on average. These counts move charge from anions to cations, so they compare only between sites with like neighbours, and to about 0.03 electron. In our tests an imbalance of under 0.2 electron followed the gradient poorly.", "At Ca1, Ca2, Ca3 and Si, a coarser mesh of k-points may change the gradient by up to a quarter, or by 0.04 × 10²¹ V/m² where it is small.", "Where the asymmetry is near 1, Vzz's sign and axis say little."]}, "run_times": {"this_property": ["r²SCAN single point with electric field gradients, 2 runs (24 atoms): 29 s (144 k-points) and 51 s (312 k-points) on 16 vCPUs (Intel Xeon).", "r²SCAN single point (24 atoms, 144 k-points): 36 s on 16 vCPUs (Intel Xeon).", "Together these used 31 vCPU-minutes."]}}